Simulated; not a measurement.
{"formula": "MgFeP", "space_group": "P4/nmm", "property": "magnetocrystalline anisotropy and orbital moments", "method": {"name": "r²SCAN with spin–orbit coupling, by second variation with a local stand-in for r²SCAN's exchange–correlation kernel in the spins' response", "program": "dft", "known_error": "On 20 ferromagnetic metals in our tests, given their measured structures and orders, it had the measured easy direction for 15 and the anisotropy constant within a factor of two for 10, but another order can reverse its sign."}, "notes": ["These values belong to the calculated collinear order, which may well not be the real one, and another order would have others.", "Orbital moments are means over a site's atoms, within atomic spheres, in second variation, and positive where parallel to the atom's spin.", "The finest k-mesh has 3,969 points, with 105 empty bands and a smearing of 0.05 eV.", "The anisotropy is for 0 K, and includes the dipolar energy. We haven't tested the orbital moments against measurements.", "The remaining notes are on the crystal's structure and ground state.", "r²SCAN puts the magnetic metals Cr, Fe and Co too low in energy beside many of their compounds, so one that has been made can seem unstable, most of all where that element is among its competing phases.", "In square sheets of Fe in tetrahedra, r²SCAN gives moments that are too large, and often a gap. Real crystals with such sheets are mostly metals, with smaller moments or, as in FeSe and LiFeAs, no magnetic order.", "r²SCAN can give a metal moments that are too large, or that the real one lacks, and can choose the wrong order."], "caution": "Some of these results are doubtful; see the notes after them.", "structure": {"origin_choice": 2, "cell": {"a": 3.731, "c": 6.369}, "sites": [["Mg", "2c", 0.25, 0.25, 0.34], ["Fe", "2a", 0.75, 0.25, 0], ["P", "2c", 0.25, 0.25, 0.7498]], "relaxed_in": "r²SCAN", "starting_structure": "a calculated one from the Open Quantum Materials Database"}, "values": {"anisotropy_constant_MJ_per_m3": -0.41, "anisotropy_energy_meV_per_magnetic_atom": -0.11, "easy_plane_at_right_angles_to": "c", "direction_is_clear_of_the_k_point_error": false, "orbital_moments_μB": {"spins along c": {"Fe": 0.049}, "spins along a": {"Fe": 0.042}}}, "ground_state": {"method": "r²SCAN", "program": "dft", "energy_above_hull_meV_per_atom": 47, "magnetic_order": "antiferromagnetic"}, "notes_on_the_results": {"notes": ["In the calculated order, spins are parallel out to 5.90 Å, and opposed in all of the Fe–Fe pairs at 6.37 Å and in all at 6.89 Å. The real crystal's pattern can be another.", "Spin–orbit coupling is added to the collinear state by second variation. In r²SCAN the spin moments within atomic spheres are Fe ±2.81, P ±0.08 μB. Without spin–orbit coupling, and on a rough k-mesh, the gap is about 0.2 eV, though the ground state's bands touch or overlap between its points.", "The spins come out lying in the plane at right angles to c. Along c they cost 0.113 meV per magnetic atom more, so K = −0.41 MJ/m³, to within about 0.01 from the k-points and their smearing. In our tests on insulators semilocal functionals have missed by as much as this K, so which direction is easiest is in some doubt.", "In meV per magnetic atom, the energy along a less that along c is made of +0.084 from spin–orbit coupling in second variation and −0.197 from the dipolar fields of every atom's moment, an anion's too (without a sample's shape). Half the change in each element's spin–orbit energy is Mg −0.001, Fe +0.082, P +0.004. That splits what two elements cause together equally between them, and would add up to the first part if second order were exact."]}, "run_times": {"this_property": ["r²SCAN single point with force-theorem magnetic anisotropy (12 atoms, 147 k-points, spin-polarised): 39 s on 4 vCPUs (AMD EPYC).", "r²SCAN single point with force-theorem magnetic anisotropy, 2 runs (12 atoms, 147 k-points, spin-polarised): 31 s (1,176-point k-mesh for the non-self-consistent bands) and 2.2 min (3,969-point k-mesh for the non-self-consistent bands) on 16 vCPUs (AMD EPYC).", "pymatgen, Ewald sums of magnetic dipoles: 2 s on 4 vCPUs (AMD EPYC).", "Together these used 46 vCPU-minutes."]}}